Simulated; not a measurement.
{"formula": "C", "space_group": "Fd-3m", "property": "the elastic constants, and the bulk, shear and Young's moduli, in a hybrid", "method": {"name": "small strains in a hybrid, starting from the crystal as relaxed in B3LYP", "program": "dft", "run_in": "B3LYP", "as_run": ["The DFT code strained the relaxed crystal in B3LYP. Its stresses are corrected for a coarse k-mesh by runs of r²SCAN."], "in_general": "The crystal is strained slightly along each independent direction, in the hybrid that relaxed it and its own magnetic order. Each cell's atoms are relaxed on a coarse k-mesh, and r²SCAN's change of stress on a fine one corrects for that, except in a magnetic or correlated insulator, or where a strain nearly closes r²SCAN's gap. The moduli are Hill's means at 0 K. The DFT code relaxes the crystal and each strained cell's atoms, and gives the stresses. Our own scripts combine them and fit the constants."}, "notes": ["The DFT code strained the relaxed crystal in B3LYP. Its stresses are corrected for a coarse k-mesh by runs of r²SCAN."], "values": {"bulk_modulus_in_GPa": 444, "shear_modulus_in_GPa": 546, "Young's_modulus_in_GPa": 1161}, "structure": {"origin_choice": 2, "cell": {"a": 3.568}, "sites": [["C", "8a", 0.125, 0.125, 0.125]], "relaxed_in": "B3LYP", "starting_structure": "a measured one from the Crystallography Open Database"}, "notes_on_the_results": {"notes": ["Elastic constants in GPa (atoms relaxed under strains of about 1%): C₁₁ = 1107, C₁₂ = 112, C₄₄ = 581.", "A polycrystal, by Hill's mean: bulk modulus 444 GPa, shear modulus 546 GPa, Young's modulus 1161 GPa, Poisson's ratio 0.06.", "Held at the hybrid's lattice and not its own, and with its atoms relaxed, r²SCAN gives a bulk modulus of 440 GPa and a shear modulus of 542 GPa."]}, "run_times": {"this_calculation": ["r²SCAN relaxation in a fixed cell for the elastic constants, 3 runs (2 atoms, 12×12×12 k-mesh): from 1 s (1 step) to 3 s (3 steps) on 4 vCPUs (AMD EPYC), summing to 6 s.", "B3LYP relaxation in a fixed cell for the elastic constants, 2 runs (2 atoms, 6×6×6 k-mesh, 1 step): 2 to 7 s each on 16 vCPUs (AMD EPYC).", "r²SCAN single point for the elastic constants, 4 runs (2 atoms): from 1 s (6×6×6 k-mesh) to 1 s (12×12×12 k-mesh) on 4 vCPUs (AMD EPYC), summing to 4 s.", "Together these used 3.1 vCPU-minutes."]}}